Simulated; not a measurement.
{"material": "amorphous SiO₂/largely crystalline HfO₂ with an oxide layer of 75% Mg and 25% V", "family": "dipole layers between amorphous silica and largely crystalline hafnia", "design": {"dopant": "V", "codopant": "Mg", "share": 75}, "added_cations_1e14_per_cm2": {"Mg": 5.44, "V": 1.81}, "method": "Learned potentials made this structure. NEP89 quenched the two films, and PET-MAD relaxed them, and then, with every mass set to 25 u, melted the middle of the stack at 5000 K, held it at 3200 K for 4.5 ps, cooled it to 1400 K in 9 ps and then to 100 K, and relaxed it. r²SCAN at 500 eV (PAW, Γ point, dipole correction) then relaxed it for up to 12 steps, towards 0.12 eV/Å. Atoms tagged 0 stayed where the potentials put them, and those tagged 2 moved as one body. The undoped stacks' and crystalline oxides' values were calculated beforehand in the DFT code, with the same PAW files. A threshold shift is the vacuum step of a blank, which is the same stack with a layer of HfO₂, less this stack's.", "check_against_measurements": "This method missed its check: for six elements, differences between mean shifts were 0.32 V off, where 0.25 was allowed and predicting no change gives 0.44. That supports a large change's direction, and not its size. The other quantities are unchecked. No measured shift was compared for V.", "limits": "There is no silicon channel, gate metal or fixed charge, and the layer was put at the interface by hand. The potentials have no explicit long-range electrostatics. PET-MAD's energies favour large dipoles more than r²SCAN's do, so it probably exaggerates differences between layers. The slab's free faces can set its gap. The melt's height is fixed by an assumed volume for each oxide, which the added thickness mostly repeats.", "note": "This is one small glass. Its step scatters from glass to glass by 0.6 to 1.2 V, depending on the layer, so only the mean of many is a prediction. A state's shares are as the DFT code divides it among the atoms, and another division would give other shares.", "zero_of_the_shifts": "The blank only adds HfO₂ to HfO₂, which should shift nothing, yet its vacuum step lies 0.26 ± 0.05 V from that of the stack with no layer, for an unknown cause. So the zero of these shifts is unsure by about that much, and those from the blank were mostly more negative than the measured ones.", "threshold_shift_of_all_cells_V": {"mean": -0.298, "standard_error": 0.081, "cells": 127, "mean_from_the_stack_with_no_layer": -0.029}, "r2SCAN": {"vacuum_step_hafnia_less_silica_eV": -0.131, "slab_gap_eV": 2.899, "highest_filled_state_shares": {"Si": 0.02, "O": 0.95, "Hf": 0.01, "Mg": 0.01, "V": 0.01}, "lowest_empty_state_shares": {"Si": 0.01, "O": 0.23, "Hf": 0.01, "Mg": 0.01, "V": 0.74}, "threshold_shift_V": -2.011, "largest_force_left_eV_per_angstrom": 0.115, "dopants": {"Mg": {"effective_coordination_number": 4.35, "oxygen_bond_angstrom": 2.037, "share_of_its_oxygens_on_Si": 0.39, "share_of_its_oxygens_on_Hf": 0.61}, "V": {"effective_coordination_number": 3.8, "oxygen_bond_angstrom": 1.726, "share_of_its_oxygens_on_Si": 0.33, "share_of_its_oxygens_on_Hf": 0.33}}, "Si_O_Si_bridges": 40, "oxygens_on_one_Si": 16, "O_O_bonds": 0}, "structure_from_the_learned_potentials": {"cell_angstrom": [10.5, 10.5, 29.0], "elements": "Si Si O O O Si O Si Si O O Si O O Si O O O O O O Si O O Si Si Si Si O O O Si O O O O Si O Si O O O O O Si O O O Si O O Si O Si O O Si O O O Si O Si O O O O O Si O Si O Hf O Hf O O O O O O O O O Hf Hf Hf Hf O O O O O O O Hf Hf Hf O O O O O Hf Hf O O O O Hf O Hf O O O Hf O Hf Hf O Hf O O Hf O O O O Hf Hf Hf O Hf O O O O O Hf O Hf O O O O Mg Mg O O V Mg O O O O Mg O O O Mg Mg O V", "tags": "1101001110111000010010110100001001100010000000110111110001011111001110111111111111212121212221121122212222212222121221221212122121211121211112221111111111111111111", "positions_angstrom": [[10.36, 2.474, 12.35], [5.581, 7.5, 9.667], [6.332, 1.3, 5.382], [6.371, 3.257, 13.303], [5.314, 8.679, 8.589], [4.929, 1.329, 6.235], [0.924, 3.485, 11.635], [7.676, 3.208, 10.641], [8.029, 1.37, 16.595], [9.841, 3.925, 7.109], [7.013, 4.609, 11.256], [0.87, 9.968, 12.075], [10.42, 2.797, 13.912], [1.359, 10.039, 5.628], [8.41, 9.022, 7.576], [3.289, 8.158, 5.808], [5.456, 6.79, 6.605], [8.935, 2.785, 11.525], [3.045, 9.826, 7.821], [9.927, 9.384, 7.147], [4.351, 6.587, 10.176], [8.284, 3.799, 7.57], [4.529, 5.04, 12.387], [7.322, 8.028, 17.788], [10.483, 0.13, 6.273], [8.597, 7.52, 16.821], [7.74, 1.018, 6.156], [6.879, 6.454, 7.299], [4.402, 2.863, 6.315], [0.426, 1.409, 7.144], [0.201, 0.943, 12.05], [3.821, 6.833, 6.588], [3.861, 0.31, 5.545], [9.486, 8.753, 16.388], [5.103, 6.423, 15.65], [8.003, 7.577, 6.971], [0.567, 2.962, 7.535], [3.082, 6.84, 8.066], [0.737, 4.237, 10.231], [7.867, 2.301, 7.142], [8.279, 9.181, 9.168], [9.19, 0.723, 5.402], [6.716, 6.516, 8.919], [3.444, 5.372, 5.961], [4.472, 10.071, 8.594], [1.948, 3.514, 6.96], [2.528, 10.171, 11.878], [4.819, 0.067, 10.111], [2.856, 9.693, 6.191], [6.737, 5.803, 13.606], [6.55, 2.072, 10.504], [3.332, 5.737, 9.225], [6.346, 8.108, 10.903], [6.137, 2.898, 14.864], [8.104, 3.951, 9.162], [0.556, 2.949, 9.153], [3.469, 4.04, 6.911], [9.587, 1.122, 16.187], [7.447, 10.14, 6.938], [4.318, 7.893, 17.632], [6.035, 4.704, 12.637], [4.18, 8.445, 13.377], [6.534, 5.831, 15.221], [10.121, 5.415, 10.305], [3.98, 4.497, 8.416], [5.157, 0.792, 7.769], [2.073, 5.178, 10.005], [0.398, 9.078, 10.868], [6.047, 0.62, 11.081], [7.414, 4.981, 6.874], [7.855, 8.82, 10.707], [8.724, 7.577, 11.214], [7.583, 1.254, 19.493], [0.91, 10.176, 18.312], [3.93, 6.907, 19.274], [2.111, 6.4, 17.935], [1.615, 7.04, 12.581], [7.829, 2.555, 17.773], [0.406, 4.928, 19.307], [6.453, 4.26, 15.789], [5.892, 2.687, 19.938], [5.883, 0.086, 19.617], [2.327, 9.519, 23.61], [7.441, 5.023, 18.864], [2.325, 2.835, 22.084], [3.796, 1.072, 16.29], [5.824, 8.084, 22.09], [0.572, 9.996, 16.421], [4.075, 6.68, 21.604], [5.053, 9.944, 16.065], [9.327, 9.515, 23.615], [7.575, 9.202, 21.797], [2.324, 1.459, 23.557], [9.356, 7.77, 20.029], [7.452, 10.288, 11.28], [4.077, 0.169, 23.182], [5.652, 9.429, 17.91], [7.63, 6.887, 19.467], [2.326, 6.709, 23.56], [0.576, 9.202, 21.794], [0.578, 6.681, 21.603], [4.304, 5.144, 18.366], [0.575, 3.952, 21.792], [5.825, 2.836, 22.084], [7.576, 0.168, 23.183], [2.323, 4.267, 23.611], [7.574, 6.682, 21.604], [2.272, 7.818, 20.006], [4.074, 1.431, 21.6], [7.576, 5.419, 23.183], [0.578, 1.43, 21.599], [9.326, 2.834, 22.084], [7.211, 1.768, 15.275], [5.827, 4.263, 23.613], [5.78, 7.714, 19.878], [4.075, 5.419, 23.185], [7.577, 1.43, 21.6], [3.249, 5.615, 16.507], [0.576, 5.418, 23.182], [9.326, 6.706, 23.557], [0.575, 6.864, 19.328], [4.076, 3.953, 21.796], [3.796, 0.039, 18.17], [9.326, 8.084, 22.088], [2.136, 3.99, 16.457], [4.079, 9.205, 21.793], [9.326, 1.454, 23.553], [4.456, 2.462, 17.73], [2.327, 8.085, 22.087], [4.242, 1.466, 19.47], [0.576, 0.169, 23.18], [10.476, 6.831, 14.706], [9.275, 4.132, 18.303], [9.221, 2.719, 19.974], [5.825, 9.513, 23.618], [5.298, 0.593, 12.504], [9.326, 4.265, 23.611], [2.369, 2.39, 19.874], [0.336, 1.188, 19.479], [9.387, 6.524, 17.892], [0.46, 2.842, 15.837], [5.827, 1.453, 23.552], [7.576, 3.953, 21.794], [5.823, 6.704, 23.559], [0.362, 2.601, 18.025], [0.181, 7.22, 11.224], [3.503, 6.544, 12.92], [7.324, 0.214, 17.488], [1.77, 1.193, 16.081], [3.875, 10.089, 12.954], [1.918, 3.789, 18.51], [1.932, 8.724, 15.712], [9.598, 4.13, 16.389], [7.827, 6.628, 15.73], [0.615, 9.318, 13.569], [5.882, 3.849, 18.227], [4.64, 2.456, 15.118], [9.172, 0.161, 19.659], [2.738, 6.568, 14.82], [3.988, 8.314, 15.484], [8.234, 5.9, 10.329], [3.341, 0.269, 14.313], [1.228, 7.659, 14.225]]}, "structure_after_r2SCAN": {"cell_angstrom": [10.5, 10.5, 29.0], "elements": "Si Si O O O Si O Si Si O O Si O O Si O O O O O O Si O O Si Si Si Si O O O Si O O O O Si O Si O O O O O Si O O O Si O O Si O Si O O Si O O O Si O Si O O O O O Si O Si O Hf O Hf O O O O O O O O O Hf Hf Hf Hf O O O O O O O Hf Hf Hf O O O O O Hf Hf O O O O Hf O Hf O O O Hf O Hf Hf O Hf O O Hf O O O O Hf Hf Hf O Hf O O O O O Hf O Hf O O O O Mg Mg O O V Mg O O O O Mg O O O Mg Mg O V", "tags": "1101001110111000010010110100001001100010000000110111110001011111001110111111111111212121212221121122212222212222121221221212122121211121211112221111111111111111111", "positions_angstrom": [[10.306, 2.465, 12.297], [5.581, 7.498, 9.661], [6.332, 1.3, 5.382], [6.19, 3.266, 13.286], [5.314, 8.679, 8.589], [4.929, 1.329, 6.235], [0.861, 3.528, 11.646], [7.613, 3.228, 10.632], [7.778, 1.342, 16.602], [9.841, 3.925, 7.109], [6.933, 4.621, 11.253], [0.86, 10.003, 11.867], [10.32, 2.69, 13.878], [1.359, 10.039, 5.628], [8.41, 9.022, 7.576], [3.289, 8.158, 5.808], [5.456, 6.79, 6.605], [8.869, 2.815, 11.52], [3.045, 9.826, 7.821], [9.927, 9.384, 7.147], [4.36, 6.581, 10.158], [8.284, 3.799, 7.57], [4.408, 5.08, 12.355], [7.05, 8.01, 17.834], [10.483, 0.13, 6.273], [8.337, 7.514, 16.885], [7.74, 1.018, 6.156], [6.879, 6.454, 7.299], [4.402, 2.863, 6.315], [0.426, 1.409, 7.144], [0.18, 0.975, 11.846], [3.821, 6.833, 6.588], [3.861, 0.31, 5.545], [9.284, 8.724, 16.512], [4.875, 6.391, 15.593], [8.003, 7.577, 6.971], [0.567, 2.962, 7.535], [3.082, 6.84, 8.066], [0.709, 4.253, 10.223], [7.867, 2.301, 7.142], [8.279, 9.181, 9.168], [9.19, 0.723, 5.402], [6.716, 6.516, 8.919], [3.444, 5.372, 5.961], [4.472, 10.071, 8.594], [1.948, 3.514, 6.96], [2.526, 10.212, 11.773], [4.801, 0.07, 10.108], [2.856, 9.693, 6.191], [6.598, 5.82, 13.589], [6.488, 2.089, 10.507], [3.328, 5.735, 9.228], [6.352, 8.092, 10.9], [5.96, 2.917, 14.854], [8.104, 3.951, 9.162], [0.556, 2.949, 9.153], [3.469, 4.04, 6.911], [9.344, 1.081, 16.22], [7.447, 10.14, 6.938], [4.046, 7.862, 17.614], [5.908, 4.718, 12.613], [4.005, 8.511, 13.446], [6.338, 5.839, 15.201], [10.1, 5.439, 10.269], [3.98, 4.497, 8.416], [5.157, 0.792, 7.769], [2.054, 5.178, 9.981], [0.478, 9.085, 10.644], [6.002, 0.63, 11.097], [7.414, 4.981, 6.874], [7.84, 8.841, 10.709], [8.749, 7.635, 11.236], [7.287, 1.22, 19.515], [0.694, 10.19, 18.402], [3.623, 6.901, 19.28], [1.831, 6.384, 17.948], [1.55, 7.027, 12.566], [7.572, 2.52, 17.779], [0.137, 4.883, 19.313], [6.312, 4.274, 15.752], [5.579, 2.642, 19.966], [5.589, 0.046, 19.614], [2.003, 9.456, 23.639], [7.155, 4.981, 18.892], [2.0, 2.772, 22.114], [3.558, 1.098, 16.275], [5.5, 8.021, 22.119], [0.329, 10.023, 16.525], [3.751, 6.618, 21.633], [4.784, 9.948, 16.049], [9.002, 9.452, 23.644], [7.25, 9.14, 21.826], [2.0, 1.396, 23.586], [9.037, 7.705, 20.054], [7.416, 10.308, 11.264], [3.753, 0.107, 23.211], [5.383, 9.42, 17.895], [7.306, 6.834, 19.506], [2.001, 6.646, 23.589], [0.251, 9.139, 21.823], [0.254, 6.619, 21.632], [4.034, 5.146, 18.384], [0.251, 3.89, 21.821], [5.501, 2.773, 22.114], [7.252, 0.105, 23.212], [1.998, 4.204, 23.64], [7.249, 6.62, 21.633], [1.957, 7.774, 20.033], [3.75, 1.368, 21.63], [7.251, 5.356, 23.212], [0.253, 1.368, 21.628], [9.001, 2.772, 22.113], [7.012, 1.76, 15.258], [5.502, 4.201, 23.643], [5.466, 7.669, 19.904], [3.75, 5.356, 23.214], [7.252, 1.368, 21.629], [2.988, 5.617, 16.53], [0.252, 5.355, 23.211], [9.001, 6.643, 23.586], [0.268, 6.814, 19.371], [3.751, 3.89, 21.826], [3.526, 0.026, 18.137], [9.001, 8.022, 22.118], [1.869, 3.996, 16.444], [3.754, 9.142, 21.822], [9.001, 1.392, 23.582], [4.14, 2.464, 17.773], [2.002, 8.022, 22.116], [3.931, 1.415, 19.486], [0.252, 0.107, 23.21], [10.214, 7.004, 14.549], [9.0, 4.112, 18.284], [8.917, 2.695, 19.989], [5.5, 9.45, 23.648], [5.251, 0.577, 12.522], [9.002, 4.202, 23.641], [2.05, 2.343, 19.898], [0.035, 1.206, 19.519], [9.099, 6.457, 17.915], [0.222, 2.829, 15.838], [5.502, 1.39, 23.581], [7.252, 3.89, 21.824], [5.498, 6.641, 23.589], [0.081, 2.59, 18.024], [0.207, 7.261, 11.159], [3.396, 6.55, 13.044], [7.041, 0.189, 17.47], [1.533, 1.191, 16.119], [3.768, 10.15, 12.967], [1.652, 3.758, 18.516], [1.66, 8.821, 15.636], [9.332, 4.091, 16.364], [7.589, 6.687, 15.734], [0.497, 9.328, 13.318], [5.574, 3.83, 18.31], [4.46, 2.502, 15.155], [8.877, 0.145, 19.653], [2.495, 6.636, 14.888], [3.729, 8.306, 15.524], [8.222, 5.931, 10.408], [3.129, 0.414, 14.242], [1.038, 7.759, 14.144]]}, "run_times": ["melt and quench of 2 cells with the learned potential PET-MAD, 64 runs (163 atoms): 3,228 to 6,364 s each on 4 vCPUs (AMD EPYC, Intel Xeon).", "r²SCAN relaxation, 128 runs (163 atoms): 107 to 753 s each on 16 vCPUs (AMD EPYC, Intel Xeon).", "HSE06 single point, 4 runs (163 atoms): 547 to 902 s each on 16 vCPUs (AMD EPYC, Intel Xeon)."]}